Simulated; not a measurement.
{"title": "Selective deposition: Hf(MeCp)₂Me(OMe) [methoxo(methyl)bis(methylcyclopentadienyl)hafnium] on a layer of the inhibitor SiMe₂(NMe₂)₂ [bis(dimethylamino)dimethylsilane] on bare Ru(0001)", "layer": {"each_molecule_binds_by": "SiMe₂(NMe₂)₂ → SiC₆H₁₇N₂* + ½ H₂", "molecules_in_the_full_cell": 3, "molecules_per_nm2": 1.9, "note": "The layer is taken as given here, whether or not it would form and last at a process's temperature."}, "notation": "A star marks what is bound to the surface, and an inhibitor's group is written as its formula in square brackets.", "series": [{"series": "Selective deposition: Hf(MeCp)₂Me(OMe) [methoxo(methyl)bis(methylcyclopentadienyl)hafnium] on a layer of SiMe₂(NMe₂)₂ [bis(dimethylamino)dimethylsilane] on each surface", "what_changes": "the surface"}, {"series": "Selective deposition: each precursor on a layer of SiMe₂(NMe₂)₂ [bis(dimethylamino)dimethylsilane] on bare Ru(0001)", "what_changes": "the precursor"}, {"series": "Selective deposition: Hf(MeCp)₂Me(OMe) [methoxo(methyl)bis(methylcyclopentadienyl)hafnium] on a layer of each inhibitor on bare Ru(0001)", "what_changes": "the inhibitor"}], "method": {"slab": "The slab was cut from the bulk crystal, with 4 atomic layers. The lowest 2 are held at the bulk's places. Its pattern was then repeated in a wider cell. Learned potentials proposed the layer's packing. For this record DFT relaxed all but the 50 held atoms of the slab's 178 (Ru₁₀₀Si₃C₁₈H₅₁N₆), in a periodic cell of 13.49 by 13.49 Å at 120° (1.57 nm²) that is 30 Å high. Those atoms and that height are the full layer's.", "dft": "Plane-wave PAW DFT, with a cutoff of 540 eV (around which the plane waves fade out), a 2×2 mesh of k-points shifted from Γ by 0.5 and 0.5 of a step, Gaussian smearing of 0.2 eV and a dipole correction. Each gas is one molecule in a box, at the same cutoff. Structures were converged on r²SCAN+rVV10's own forces, to 0.05 eV/Å, or at worst 0.1, unless a doubt says otherwise, by our optimiser, in which a learned potential only chooses the next point. Each energy is then a single point with a search for lower electronic states, magnetic ones included. The values in optB88-vdW and rev-vdW-DF2 are such single points on r²SCAN+rVV10's structures, and not those methods' own minima or saddles.", "search": "The structures were proposed by the potential PET-MAD (PET-MAD-S 1.6, learned from r²SCAN without spin), with D3(BJ) added. For binding, the whole precursor was dropped on the layer from up to 28 starts, and the lowest were briefly annealed with the layer. A reaction's own start counts as bound too, unless the potential's way in to it has a hump that would hinder it. A lower start behind such a hump is noted, or listed as a reaction if it binds by over 1.8 eV. Each search's energies count from the lowest, in DFT, of a few forms of the layer alone, among them any lower one that it had itself made. These reactions were searched, unless a note says otherwise: the sort that is fastest on the clean face and up to two others, at the roomiest places that the layer leaves, and the likeliest of a few sorts of attack on the inhibitor. For each, the precursor was lowered into the layer from up to 28 starts, held with its bonds half made, and annealed. The lowest structures were climbed to saddles, or scanned along those bonds. Where the top was low, the precursor was also drawn back out by stages, to look for a higher point on its way in. DFT then converged the best path's top and its products, but didn't follow the path between them. A saddle has a negative curvature in DFT along the reacting bonds, and may have soft unstable motions besides. Where none was reached, the top is a structure that springs held, without the springs' energy, which can lie above or below the true saddle. Where the way in has a top too, the values are for the one whose free energy at 500 K is estimated to be higher, and each rate takes whichever is higher by its own method and temperature. A second learned potential also annealed some of the best structures, and its structure is used where DFT found that clearly lower. A lower pose or path, or another reaction altogether, may exist.", "warnings": "The optimiser's points go through the program's interface for dynamics, which can warn of a trajectory's energy whenever the search jumps to an unrelated structure. A real change of electronic state at a given structure shows against its single point, and is then listed as a doubt.", "states": "All of these are r²SCAN+rVV10's, unless a key names another method. An atom's number is its place in the cell, and a bonded neighbour is any atom within about 1.3 times the sum of the covalent radii, which at a saddle can be a mere contact. Energies count from the surface before the step, with any arriving gas far away. Atoms' moments are Hirshfeld's. The dipole is the whole cell's, and is positive where its positive end is on top. The room above a site is the mean distance to the inhibitors' nearest heavy atom from points 1.5, 3 and 4.5 Å above it, each counted up to 6 Å. Positions are those of the precursor and the atoms that hold it, with the vacuum along +z.", "rates": "Rates are by transition-state theory, from each named method's energies on r²SCAN+rVV10's structures, with a value for each temperature. The spread is the range of the methods' logarithms. rev-vdW-DF2 and optB88-vdW are close kin, so their agreement shows little. Gases are ideal, with their translation, rigid rotation, symmetry number and spin. Estimated vibrations come from a rule of ours, which turns a gas's rigid motions into soft vibrations and is fitted to calculated ones, so their prefactors are only typical ones. On 919 calculated states, most of them outside that fit, it misses the free energy's thermal part by 12% on average (about 13-fold in a rate at 280 °C), and by far more with bulky ligands, so it's shifted to match a like calculated state where there is one. For a bulky precursor that is bonded or reacting on an insulator's layer, that shift instead comes from fits of ours to how tightly its structure is held, made on about 4,000 calculated states. With each face left out in turn, they miss those states' thermal part by 5% on average (about threefold in a rate at 250 °C). They're less sure in the most crowded states, and at a top that is no saddle. On a conductor's layer the same fits are used, and are less sure, since they were made on insulators. They're corrected there by half of their mean miss on the clean face, for that precursor or else for others. Every site is taken to cover 0.2 nm², to match the calculated one, to ignore its neighbours and to trap each molecule that strikes it while it's empty. Desorption follows from that by detailed balance. “At once” marks a constant over kT/h, about 10¹³ s⁻¹, where this theory fails and no spread is given. A reaction's rate is how fast an unreacted site is converted for good, if that were its only reaction. A product can fall back until its by-product leaves, or until a further step uses it up, which is assumed to take a second. Only the time that a site spends unreacted is counted, so a rate can exceed that step's. An H atom that splits off an arriving molecule on a metal is assumed not to return. The rate includes the wait for a molecule, so it can't exceed the collisions, and methods that all reach that limit may still differ on the barrier. Tunnelling, other conformers and a weakly bound molecule's free gliding are left out, so the spread isn't the whole error. These are single steps on an ideal face, and not rates of growth."}, "known_errors": ["This method's transition states missed our check against measurements: r²SCAN+rVV10 put 18 of 19, mostly of small molecules on silicon and metals, lower against the gas than experiments do, and was off by 0.38 eV on average (76% of their mean size, or 3.7 decades in a rate at 250 °C), and rev-vdW-DF2 by 0.30 eV (59%). A second check judged r²SCAN+rVV10's mean errors by pass marks that we fixed beforehand. Its measurements are mostly of small molecules, and its desorptions mostly of weakly bound ones, near 200 K. The 55 free-energy barriers to desorption from metals were 22% off, mostly too high, which passes, but is no better than guessing one value for all (rev-vdW-DF2 was 30% off, mostly too low, and misses). Without Au and Ag r²SCAN+rVV10's error is 32%, which would miss. The 31 on bare oxides and graphite were 18% off, which passes (rev-vdW-DF2 was 29% off, and misses). The 20 prefactors of desorption were 1.5 decades off, mostly too high, which only just passes, but is no better than guessing one value for all. The 16 free-energy barriers to a first reaction on metals were 26% off, mostly too low, which misses (rev-vdW-DF2 was 26% off, mostly too low, and misses). The 14 free-energy barriers to a layer's decomposition on metals were 51% off, mostly too high, which misses, and is no better than guessing one value for all (rev-vdW-DF2 was 50% off, and misses). The worst was four times too high, in a perfect layer that left its fragments no free site, and 3 more layers gave no value. The 10 chances that a precursor reacts at a collision were 4.2 decades off, too high in 8, which misses, and is no better than guessing one value for all (rev-vdW-DF2 was 4.0 decades off, too high in 8, and misses). About half of those references are our estimates from the dose that saturates a face, whereas the calculation is for its best site. The 12 chances that H₂ or CH₄ reacts at a collision with a metal were 1.6 decades off, too high in 12, which passes (rev-vdW-DF2 was 1.0 decades off, too high in 10, and passes). The 43 full layers' densities were 27% off, which misses. On metals the outcome was right for 42 of 43 molecules that react on heating, and 18 of 27 that leave whole, which misses. Another 5 of its slowest cases hadn't ended. No rate was checked for a precursor of Mo, Ru or Hf, on a native oxide, or for any precursor on a layer.", "The layer is one packing in a small periodic cell, on an ideal slab, and a missing molecule repeats in every cell. A real layer has a range of gaps, and boundaries and dirt, and can spread aside to make room. A co-reactant can also change it, as by hydrolysing a silane's remaining ligands. So these numbers don't say whether a real film grows. No barrier in a layer has been checked against a measurement.", "Forty cases on layers were searched again, from another seed and with twice the effort. In r²SCAN+rVV10, 76 bound states moved by 0.06 eV on average (5% of the binding), and three were lower by 0.2 to 0.9 eV. 126 reactions' tops moved by 0.15 eV (13% of their mean distance from the gas's level): 12 were lower by 0.2 to 1.3 eV, and 14 higher by 0.2 to 1.0. So the fastest rate at 250 °C moved over a hundredfold on 17 of 75 faces. Both searches share their potentials and their rules for sites, and can miss the same path.", "Outside the rates, energies are electronic ones, extrapolated to no smearing, with no zero-point, thermal or entropy terms and no spin–orbit coupling. They hold for this slab and coverage, and the slab's size wasn't varied for this case.", "These are calculated steps on ideal slabs, and no forecast of whether or where a film grows, even where the methods agree. A rule that we built on such steps called 22 of 50 published cases of selective deposition rightly (44%), where always saying “no selectivity” gets 25."], "on_the_full_layer": {"the_layer_alone": {"room_above_the_roomiest_site_Å": 2.3, "work_function_eV": 2.97, "dipole_e_Å": 1.9}, "binding": {"value": {"quantity": "adsorption energy of the whole precursor, which is negative where it binds", "eV": {"r²SCAN+rVV10": -0.82, "optB88-vdW": -1.01, "rev-vdW-DF2": -0.7}, "agreement": "The slab's 3 methods with dispersion agree on the sign, and span 0.31 eV, or 38% of r²SCAN+rVV10's value."}, "held_by": "no bond or hydrogen bond, going by distances", "shortest_distances_Å": {"its C to an inhibitor's H": 2.47}, "height_of_its_Hf_above_the_undisturbed_layer's_highest_heavy_atom_Å": 2.1, "bader_charge_of_the_bound_molecule_e": -0.01}, "reactions": [{"sort": "scission of one of its C–H bonds", "equation": "Hf(MeCp)₂Me(OMe) → C₁₄H₁₉HfO* + H*, by C–H scission", "outcome": "DFT converged a saddle, which in the learned potential leads from the whole precursor to the products.", "doubts": ["Some of these results are doubtful; see the notes after them."], "values": [{"quantity": "energy of the saddle, from the layer and the gas apart", "eV": {"r²SCAN+rVV10": 0.84, "optB88-vdW": 0.73, "rev-vdW-DF2": 1.11}, "agreement": "The slab's 3 methods with dispersion agree on the sign, and span 0.38 eV, or 45% of r²SCAN+rVV10's value."}, {"quantity": "barrier, from the bound precursor to the saddle", "eV": {"r²SCAN+rVV10": 1.66, "optB88-vdW": 1.74, "rev-vdW-DF2": 1.81}, "agreement": "The slab's 3 methods with dispersion span 0.15 eV, or 9% of r²SCAN+rVV10's value."}, {"quantity": "that top less the same reaction's on the clean face, each from its own reactants apart, in its own cell and at its own best site, which needn't be the same one", "eV": {"r²SCAN+rVV10": 3.16, "optB88-vdW": 2.31, "rev-vdW-DF2": 2.84}, "agreement": "The slab's 3 methods with dispersion agree on the sign, and span 0.85 eV, or 27% of r²SCAN+rVV10's value."}, {"quantity": "reaction energy with all the products on the surface, from the layer and the gas apart", "eV": {"r²SCAN+rVV10": 0.05, "optB88-vdW": 0.09, "rev-vdW-DF2": 0.44}, "agreement": "The slab's 3 methods with dispersion agree on the sign, and span 0.39 eV, about a value near zero."}], "states": [{"state": "the reaction's top", "energy_eV": 0.84, "lengths_Å": {"C182–H187": 1.52, "H187–Ru91": 2.1, "C182–Ru95": 2.34}, "height_of_its_Hf_above_the_undisturbed_layer's_highest_heavy_atom_Å": 0.2, "bonded_neighbours_Å": {"Ru91": "9 Ru at 2.56 to 2.72", "Ru95": "H187 1.69, C182 2.34, 9 Ru at 2.68 to 2.74", "C182": "H189 1.09, H188 1.09, C181 1.49, Ru95 2.34", "H187": "Ru95 1.69"}, "bader_charges_e": {"Ru91": -0.04, "Ru95": 0.06, "C182": -0.14, "H187": -0.05}, "work_function_eV": 3.19, "dipole_e_Å": 1.7}, {"state": "the products on the surface", "energy_eV": 0.05, "lengths_Å": {"C182–H187": 4.14, "H187–Ru91": 4.26, "C182–Ru95": 2.2}, "height_of_its_Hf_above_the_undisturbed_layer's_highest_heavy_atom_Å": 0.2, "bonded_neighbours_Å": {"Ru91": "9 Ru at 2.54 to 2.72", "Ru95": "C182 2.20, 9 Ru at 2.63 to 2.73", "C182": "H188 1.09, H189 1.09, C181 1.48, Ru95 2.20", "H187": "Ru80 1.87, Ru79 1.89, Ru100 1.91"}, "bader_charges_e": {"Ru91": -0.04, "Ru95": 0.1, "C182": -0.17, "H187": -0.29}, "work_function_eV": 3.25, "dipole_e_Å": 1.64}], "positions_Å": {"the reaction's top": "Ru91 8.09 7.82 12.29; Ru95 10.79 7.80 12.43; Hf179 9.21 8.73 17.93; C180 8.94 9.63 15.60; C181 10.24 9.05 15.57; C182 10.72 7.88 14.77; C183 11.04 9.78 16.48; C184 10.26 10.83 17.03; C185 8.98 10.75 16.47; H186 8.10 9.34 14.99; H187 9.66 7.90 13.68; H188 10.37 6.93 15.18; H189 11.81 7.86 14.78; H190 12.06 9.58 16.74; H191 10.60 11.55 17.76; H192 8.15 11.41 16.70; C193 7.01 7.73 18.61; C194 7.71 7.86 19.83; C195 8.18 6.75 20.70; C196 7.89 9.25 20.05; C197 7.29 9.96 19.00; C198 6.76 9.02 18.08; H199 6.75 6.79 18.15; H200 8.97 7.07 21.37; H201 8.57 5.92 20.10; H202 7.37 6.36 21.31; H203 8.41 9.69 20.90; H204 7.26 11.04 18.89; H205 6.24 9.24 17.16; C206 10.79 9.02 19.50; H207 10.61 8.40 20.38; H208 11.72 8.68 19.04; H209 10.96 10.05 19.85; C210 10.52 5.75 17.62; O211 9.73 6.89 17.66; H212 10.88 5.49 18.62; H213 11.40 5.89 16.97; H214 9.95 4.89 17.23"}, "notes_on_the_results": {"doubts": ["The search moved inhibitors by up to 2.8 Å across the face, and the energies include that. No barrier to those moves was calculated, so the layer may block more than this shows."]}}, {"sort": "scission of its Hf–Me bond", "equation": "Hf(MeCp)₂Me(OMe) → Hf(MeCp)₂(OMe)* + Me*", "outcome": "DFT converged a saddle.", "doubts": ["Some of these results are doubtful; see the notes after them."], "values": [{"quantity": "energy of the saddle, from the layer and the gas apart", "eV": {"r²SCAN+rVV10": 0.9, "optB88-vdW": 0.76, "rev-vdW-DF2": 1.1}, "agreement": "The slab's 3 methods with dispersion agree on the sign, and span 0.34 eV, or 38% of r²SCAN+rVV10's value."}, {"quantity": "barrier, from the bound precursor to the saddle", "eV": {"r²SCAN+rVV10": 1.72, "optB88-vdW": 1.77, "rev-vdW-DF2": 1.8}, "agreement": "The slab's 3 methods with dispersion span 0.08 eV, or 5% of r²SCAN+rVV10's value."}, {"quantity": "reaction energy with all the products on the surface, from the layer and the gas apart", "eV": {"r²SCAN+rVV10": 0.21, "optB88-vdW": 0.2, "rev-vdW-DF2": 0.43}, "agreement": "The slab's 3 methods with dispersion agree on the sign, and span 0.23 eV, or 110% of r²SCAN+rVV10's value."}], "states": [{"state": "the reaction's top", "energy_eV": 0.9, "lengths_Å": {"Hf179–C206": 3.31, "C206–Ru76": 2.23}, "height_of_its_Hf_above_the_undisturbed_layer's_highest_heavy_atom_Å": 0.0, "bonded_neighbours_Å": {"Ru76": "C206 2.23, 9 Ru at 2.60 to 2.74", "Hf179": "O211 1.90, 10 C at 2.44 to 2.54", "C206": "H208 1.09, H209 1.09, H207 1.09, Ru76 2.23"}, "bader_charges_e": {"Ru76": 0.08, "Hf179": 2.11, "C206": -0.3}, "moments_muB": {"cell": 0.58, "Ru76": 0.04, "Hf179": 0.33, "C206": -0.01}, "work_function_eV": 2.71, "dipole_e_Å": 2.13}, {"state": "the products on the surface", "energy_eV": 0.21, "lengths_Å": {"Hf179–C206": 5.05, "C206–Ru76": 2.25}, "height_of_its_Hf_above_the_undisturbed_layer's_highest_heavy_atom_Å": 1.1, "bonded_neighbours_Å": {"Ru76": "C206 2.25, 9 Ru at 2.60 to 2.74", "Hf179": "O211 1.92, 10 C at 2.45 to 2.52", "C206": "H208 1.11, H207 1.12, H209 1.12, Ru76 2.25, Ru97 2.28, Ru96 2.30"}, "bader_charges_e": {"Ru76": 0.06, "Hf179": 1.93, "C206": -0.43}, "moments_muB": {"cell": 0.94, "Ru76": 0.0, "Hf179": 0.66, "C206": 0.0}, "work_function_eV": 3.12, "dipole_e_Å": 1.78}], "notes_on_the_results": {"doubts": ["Its saddle wasn't followed down to the reactants and the products.", "Its product has a HfC₁₃H₁₇O with no bond to the face or the layer. Whether that would stay wasn't calculated.", "The search moved inhibitors by up to 4.2 Å across the face, and the energies include that. No barrier to those moves was calculated, so the layer may block more than this shows."]}}, {"sort": "an attack at the N that anchors the inhibitor, with a ligand going to the face's Ru", "equation": "[C₆H₁₇N₂Si]* + Hf(MeCp)₂Me(OMe) → Me* + [C₆H₁₇N₂Si]Hf(MeCp)₂(OMe)*", "outcome": "DFT converged a saddle. On the way in between the inhibitors, the potential found no hump that lay above both its own top of the reaction and a level 1.1 eV under the gas.", "doubts": ["Some of these results are doubtful; see the notes after them."], "values": [{"quantity": "energy of the saddle, from the layer and the gas apart", "eV": {"r²SCAN+rVV10": 1.16, "optB88-vdW": 0.99, "rev-vdW-DF2": 1.32}, "agreement": "The slab's 3 methods with dispersion agree on the sign, and span 0.33 eV, or 28% of r²SCAN+rVV10's value."}, {"quantity": "barrier, from the bound precursor to the saddle", "eV": {"r²SCAN+rVV10": 1.98, "optB88-vdW": 2.0, "rev-vdW-DF2": 2.02}, "agreement": "The slab's 3 methods with dispersion span 0.04 eV, or 2% of r²SCAN+rVV10's value."}, {"quantity": "reaction energy with all the products on the surface, from the layer and the gas apart", "eV": {"r²SCAN+rVV10": 0.4, "optB88-vdW": 0.4, "rev-vdW-DF2": 0.54}, "agreement": "The slab's 3 methods with dispersion agree on the sign, and span 0.14 eV, or 35% of r²SCAN+rVV10's value."}], "states": [{"state": "the reaction's top", "energy_eV": 1.16, "lengths_Å": {"Hf179–N145": 2.7, "Hf179–C206": 2.71, "C206–Ru80": 2.41}, "height_of_its_Hf_above_the_undisturbed_layer's_highest_heavy_atom_Å": -0.4, "bonded_neighbours_Å": {"Ru80": "C206 2.41, 9 Ru at 2.64 to 2.74", "N145": "C144 1.48, C146 1.49, Si127 1.85, Hf179 2.70", "Hf179": "O211 1.98, 11 C at 2.44 to 2.71, N145 2.70", "C206": "H209 1.07, H207 1.08, H208 1.08, Ru80 2.41, Hf179 2.71"}, "bader_charges_e": {"Ru80": 0.06, "N145": -1.43, "Hf179": 2.3, "C206": -0.46}, "work_function_eV": 2.53, "dipole_e_Å": 2.28}, {"state": "the products on the surface", "energy_eV": 0.4, "lengths_Å": {"Hf179–N145": 2.36, "Hf179–C206": 5.3, "C206–Ru80": 3.6}, "height_of_its_Hf_above_the_undisturbed_layer's_highest_heavy_atom_Å": 0.7, "bonded_neighbours_Å": {"Ru80": "9 Ru at 2.56 to 2.72", "N145": "C144 1.50, C146 1.50, Si127 1.86, Hf179 2.36", "Hf179": "O211 1.94, N145 2.36, 10 C at 2.48 to 2.61", "C206": "H208 1.11, H207 1.11, H209 1.12, Ru100 2.24, Ru91 2.30, Ru96 2.37"}, "bader_charges_e": {"Ru80": -0.07, "N145": -1.46, "Hf179": 2.32, "C206": -0.4}, "work_function_eV": 1.77, "dipole_e_Å": 2.95}], "notes_on_the_results": {"doubts": ["Its saddle wasn't followed down to the reactants and the products."]}}], "rates": {"celsius": [150, 250, 350], "gas_pressure_Pa": 10, "log10_collisions_with_a_site_per_second": [4.1, 4.1, 4.0], "the_whole_molecule": {"vibrations": "estimated", "entropy_of_adsorption_J_per_mol_K_at_250_C_and_1_bar": -209, "desorption": {"log10_prefactor_per_second_at_250_C": 18.8, "arrhenius_activation_energy_eV_at_250_C": {"r²SCAN+rVV10": 0.71, "optB88-vdW": 0.9}, "log10_rate_constant_per_second": {"r²SCAN+rVV10": [10.3, 12.0, 13.0], "rev-vdW-DF2": [11.7, "at once", "at once"], "optB88-vdW": [8.1, 10.1, 11.5], "spread": [3.6, null, null]}}, "log10_share_of_sites_taken_if_it_did_not_react": {"r²SCAN+rVV10": [-6.2, -7.9, -9.0], "rev-vdW-DF2": [-7.6, -9.0, -10.0], "optB88-vdW": [-3.9, -6.0, -7.5], "spread": [3.7, 3.0, 2.5]}}, "reactions": [{"equation": "Hf(MeCp)₂Me(OMe) → C₁₄H₁₉HfO* + H*, by C–H scission", "note": "By r²SCAN+rVV10 at 150 °C its H could return within a second, so its rate holds only if that H is carried off.", "vibrations": "estimated", "over_its_transition_state_from_the_bound_molecule": {"log10_prefactor_per_second_at_250_C": 10.9, "arrhenius_activation_energy_eV_at_250_C": {"r²SCAN+rVV10": 1.5, "rev-vdW-DF2": 1.66, "optB88-vdW": 1.59}, "log10_rate_constant_per_second": {"r²SCAN+rVV10": [-7.0, -3.6, -1.3], "rev-vdW-DF2": [-8.9, -5.1, -2.5], "optB88-vdW": [-8.0, -4.4, -1.9], "spread": [1.9, 1.5, 1.2]}}, "log10_reverse_rate_constant_per_second": {"r²SCAN+rVV10": [3.7, 5.4, 6.6], "rev-vdW-DF2": [5.0, 6.4, 7.5], "optB88-vdW": [5.4, 6.8, 7.7], "spread": [1.7, 1.4, 1.1]}, "log10_chance_that_a_colliding_molecule_reacts_before_it_leaves": {"r²SCAN+rVV10": [-17.3, -15.5, -14.3], "rev-vdW-DF2": [-20.6, -18.2, -16.5], "optB88-vdW": [-16.1, -14.5, -13.4], "spread": [4.5, 3.7, 3.1]}, "log10_rate_per_site_per_second_if_it_were_the_only_reaction": {"r²SCAN+rVV10": [-13.2, -11.5, -10.3], "rev-vdW-DF2": [-16.5, -14.1, -12.5], "optB88-vdW": [-11.9, -10.4, -9.4], "spread": [4.6, 3.7, 3.1]}}, {"equation": "Hf(MeCp)₂Me(OMe) → Hf(MeCp)₂(OMe)* + Me*", "note": "By r²SCAN+rVV10 at 150 °C its product mostly falls back, so its rate rests on the assumed further step, and would be higher if that is quicker.", "vibrations": "estimated", "over_its_transition_state_from_the_bound_molecule": {"log10_prefactor_per_second_at_250_C": 10.7, "log10_rate_constant_per_second": {"r²SCAN+rVV10": [-8.9, -5.1, -2.6], "rev-vdW-DF2": [-9.9, -5.9, -3.3], "optB88-vdW": [-9.5, -5.7, -3.0], "spread": [1.0, 0.8, 0.7]}}, "log10_rate_per_site_per_second_if_it_were_the_only_reaction": {"r²SCAN+rVV10": [-19.3, -18.8, -18.5], "rev-vdW-DF2": [-21.9, -20.9, -20.2], "optB88-vdW": [-19.3, -18.8, -18.4], "spread": [2.6, 2.1, 1.8]}}, {"equation": "[C₆H₁₇N₂Si]* + Hf(MeCp)₂Me(OMe) → Me* + [C₆H₁₇N₂Si]Hf(MeCp)₂(OMe)*, where the inhibitor's group is in square brackets", "note": "By r²SCAN+rVV10 at 150 °C its product mostly falls back, so its rate rests on the assumed further step, and would be higher if that is quicker.", "vibrations": "estimated", "over_its_transition_state_from_the_bound_molecule": {"log10_prefactor_per_second_at_250_C": 9.8, "log10_rate_constant_per_second": {"r²SCAN+rVV10": [-13.1, -8.7, -5.7], "rev-vdW-DF2": [-13.6, -9.1, -6.1], "optB88-vdW": [-13.3, -8.9, -5.9], "spread": [0.5, 0.4, 0.4]}}, "log10_rate_per_site_per_second_if_it_were_the_only_reaction": {"r²SCAN+rVV10": [-21.9, -21.0, -20.4], "rev-vdW-DF2": [-23.6, -22.4, -21.5], "optB88-vdW": [-21.9, -21.0, -20.4], "spread": [1.7, 1.4, 1.1]}}]}}, "on_the_layer_with_one_molecule_missing": {"the_layer_alone": {"room_above_the_roomiest_site_Å": 4.1, "work_function_eV": 3.05, "dipole_e_Å": 1.83}, "binding": {"value": {"quantity": "adsorption energy of the whole precursor, which is negative where it binds", "eV": {"r²SCAN+rVV10": -1.43, "optB88-vdW": -1.31, "rev-vdW-DF2": -1.14}, "agreement": "The slab's 3 methods with dispersion agree on the sign, and span 0.29 eV, or 20% of r²SCAN+rVV10's value."}, "held_by": "bonding of its C to the face's Ru", "shortest_distances_Å": {"its C to the face's Ru": 2.29}, "height_of_its_Hf_above_the_undisturbed_layer's_highest_heavy_atom_Å": -0.2, "bader_charge_of_the_bound_molecule_e": -0.21}, "reactions": [{"sort": "scission of one of its C–H bonds", "equation": "Hf(MeCp)₂Me(OMe) → C₁₄H₁₉HfO* + H*, by C–H scission", "outcome": "DFT converged a saddle, which in the learned potential leads from the whole precursor to the products. On the way in between the inhibitors, the potential found no hump that lay above both its own top of the reaction and a level 1.1 eV under the gas.", "values": [{"quantity": "energy of the saddle, from the layer and the gas apart", "eV": {"r²SCAN+rVV10": -0.9, "optB88-vdW": -0.75, "rev-vdW-DF2": -0.6}, "agreement": "The slab's 3 methods with dispersion agree on the sign, and span 0.30 eV, or 33% of r²SCAN+rVV10's value."}, {"quantity": "barrier, from the bound precursor to the saddle", "eV": {"r²SCAN+rVV10": 0.53, "optB88-vdW": 0.55, "rev-vdW-DF2": 0.55}, "agreement": "The slab's 3 methods with dispersion span 0.02 eV, or 4% of r²SCAN+rVV10's value."}, {"quantity": "that top less the same reaction's on the clean face, each from its own reactants apart, in its own cell and at its own best site, which needn't be the same one", "eV": {"r²SCAN+rVV10": 1.42, "optB88-vdW": 0.82, "rev-vdW-DF2": 1.13}, "agreement": "The slab's 3 methods with dispersion agree on the sign, and span 0.60 eV, or 42% of r²SCAN+rVV10's value."}, {"quantity": "reaction energy with all the products on the surface, from the layer and the gas apart", "eV": {"r²SCAN+rVV10": -1.71, "optB88-vdW": -1.49, "rev-vdW-DF2": -1.34}, "agreement": "The slab's 3 methods with dispersion agree on the sign, and span 0.37 eV, or 22% of r²SCAN+rVV10's value."}], "states": [{"state": "the reaction's top", "energy_eV": -0.9, "lengths_Å": {"C158–H165": 1.5, "H165–Ru95": 1.66, "C158–Ru95": 2.08}, "height_of_its_Hf_above_the_undisturbed_layer's_highest_heavy_atom_Å": -0.2, "bonded_neighbours_Å": {"Ru95": "H165 1.66, C158 2.08, 9 Ru at 2.68 to 2.75", "C158": "C157 1.44, C159 1.45, Ru95 2.08, Hf153 2.82", "H165": "Ru95 1.66"}, "bader_charges_e": {"Ru95": 0.05, "C158": -0.25, "H165": -0.03}, "work_function_eV": 2.73, "dipole_e_Å": 2.1}, {"state": "the products on the surface", "energy_eV": -1.71, "lengths_Å": {"C158–H165": 2.67, "H165–Ru95": 1.84, "C158–Ru95": 2.08}, "height_of_its_Hf_above_the_undisturbed_layer's_highest_heavy_atom_Å": -0.3, "bonded_neighbours_Å": {"Ru95": "H165 1.84, C158 2.08, 9 Ru at 2.67 to 2.79", "C158": "C157 1.45, C159 1.46, Ru95 2.08, Ru99 2.42, Hf153 2.78", "H165": "Ru95 1.84, Ru86 1.89, Ru91 1.91"}, "bader_charges_e": {"Ru95": 0.19, "C158": -0.32, "H165": -0.29}, "work_function_eV": 2.8, "dipole_e_Å": 2.05}], "positions_Å": {"the reaction's top": "Ru95 -2.67 7.80 12.50; Ru99 -1.34 10.14 12.33; Hf153 -1.58 8.64 16.91; C154 -1.65 10.64 15.60; C155 -3.02 10.49 15.88; C156 -3.84 11.34 16.79; C157 -3.50 9.40 15.13; C158 -2.47 8.90 14.25; C159 -1.29 9.66 14.61; H160 -1.00 11.41 16.00; H161 -4.33 12.14 16.22; H162 -3.22 11.81 17.55; H163 -4.61 10.76 17.29; H164 -4.52 9.02 15.17; H165 -2.36 7.41 14.08; H166 -0.27 9.37 14.37; C167 0.51 9.20 18.19; C168 0.16 7.88 18.58; C169 -0.27 7.42 19.93; C170 0.32 7.06 17.44; C171 0.77 7.86 16.36; C172 0.89 9.18 16.83; H173 0.47 10.07 18.83; H174 -1.15 6.78 19.88; H175 -0.50 8.26 20.59; H176 0.53 6.84 20.41; H177 0.15 6.00 17.42; H178 0.98 7.52 15.35; H179 1.20 10.03 16.23; C180 -2.68 6.69 16.82; H181 -3.73 6.95 17.00; H182 -2.65 6.14 15.87; H183 -2.38 6.00 17.61; C184 -2.74 9.78 19.74; O185 -2.52 9.26 18.47; H186 -3.54 10.54 19.71; H187 -1.84 10.26 20.14; H188 -3.05 8.99 20.43"}}], "not_searched": ["No further reaction was searched, since in the learned potential the precursor reacts freely with the face itself."], "rates": {"celsius": [150, 250, 350], "gas_pressure_Pa": 10, "log10_collisions_with_a_site_per_second": [4.1, 4.1, 4.0], "the_whole_molecule": {"vibrations": "estimated", "entropy_of_adsorption_J_per_mol_K_at_250_C_and_1_bar": -223, "desorption": {"log10_prefactor_per_second_at_250_C": 19.5, "arrhenius_activation_energy_eV_at_250_C": {"r²SCAN+rVV10": 1.39, "rev-vdW-DF2": 1.1, "optB88-vdW": 1.26}, "log10_rate_constant_per_second": {"r²SCAN+rVV10": [3.0, 6.1, 8.3], "rev-vdW-DF2": [6.4, 8.9, 10.6], "optB88-vdW": [4.4, 7.3, 9.3], "spread": [3.4, 2.8, 2.3]}}, "log10_share_of_sites_taken_if_it_did_not_react": {"r²SCAN+rVV10": [0.0, -2.1, -4.2], "rev-vdW-DF2": [-2.3, -4.9, -6.6], "optB88-vdW": [-0.5, -3.3, -5.2], "spread": [2.3, 2.8, 2.4]}}, "reactions": [{"equation": "Hf(MeCp)₂Me(OMe) → C₁₄H₁₉HfO* + H*, by C–H scission", "note": "By r²SCAN+rVV10 at 250 °C its H could return within a second, so its rate holds only if that H is carried off.", "vibrations": "estimated", "over_its_transition_state_from_the_bound_molecule": {"log10_prefactor_per_second_at_250_C": 12.4, "arrhenius_activation_energy_eV_at_250_C": {"r²SCAN+rVV10": 0.41, "rev-vdW-DF2": 0.43, "optB88-vdW": 0.44}, "log10_rate_constant_per_second": {"r²SCAN+rVV10": [7.6, 8.5, 9.1], "rev-vdW-DF2": [7.4, 8.3, 9.0], "optB88-vdW": [7.2, 8.2, 8.9], "spread": [0.4, 0.3, 0.2]}}, "log10_reverse_rate_constant_per_second": {"r²SCAN+rVV10": [3.5, 5.3, 6.5], "rev-vdW-DF2": [4.3, 5.9, 7.0], "optB88-vdW": [4.3, 5.9, 7.0], "spread": [0.8, 0.6, 0.5]}, "log10_chance_that_a_colliding_molecule_reacts_before_it_leaves": {"r²SCAN+rVV10": [0.0, 0.0, -0.1], "rev-vdW-DF2": [0.0, -0.7, -1.6], "optB88-vdW": [0.0, -0.1, -0.5], "spread": [0.0, 0.7, 1.5]}, "log10_rate_per_site_per_second": {"r²SCAN+rVV10": [4.1, 4.1, 4.0], "rev-vdW-DF2": [4.1, 3.4, 2.4], "optB88-vdW": [4.1, 4.0, 3.5], "spread": [0.0, 0.7, 1.6]}}]}}, "run_times": ["annealing of the layer with the learned potential PET-MAD and D3(BJ), 2 runs (152 to 178 atoms): 376 to 826 s each on 16 vCPUs (AMD EPYC).", "search for the precursor's poses on the layer with the learned potential PET-MAD and D3(BJ), 2 runs (188 to 214 atoms): 887 to 890 s each on 16 vCPUs (AMD EPYC, Intel Xeon).", "search for the precursor's reaction in the layer with the learned potential PET-MAD and D3(BJ), 4 runs (188 to 214 atoms): 1,900 to 4,281 s each on 16 vCPUs (AMD EPYC, Intel Xeon).", "r²SCAN+rVV10 relaxation of a molecule in the DFT code, with the learned potential PET-MAD choosing the steps (36 atoms): 74 s on 16 vCPUs (AMD EPYC).", "r²SCAN+rVV10 single point of a molecule in the DFT code, with a search for lower electronic states (36 atoms): 57 s on 16 vCPUs (AMD EPYC).", "r²SCAN+rVV10 relaxation, with the learned potential PET-MAD choosing the steps, 19 runs (152 to 214 atoms): 114 to 1,174 s each on 16 vCPUs (AMD EPYC, Intel Xeon).", "anneals by molecular dynamics, and relaxations with a learned potential, and not DFT, 10 runs (188 to 214 atoms): 58 to 227 s each on one shared H100.", "a run of the DFT code that needed more memory, 6 runs (214 atoms): 1,011 to 2,661 s each on 16 vCPUs (AMD EPYC, Intel Xeon).", "r²SCAN+rVV10 single point, with a search for lower electronic states, 8 runs (214 atoms): 795 to 3,353 s each on 32 vCPUs (AMD EPYC, Intel Xeon).", "r²SCAN+rVV10 single point, with a search for lower electronic states, 6 runs (152 to 214 atoms): 1,703 to 3,778 s each on 16 vCPUs (AMD EPYC, Intel Xeon).", "r²SCAN+rVV10 search for a saddle in the DFT code, with the learned potential PET-MAD choosing the steps, 8 runs (188 to 214 atoms): 636 to 3,178 s each on 16 vCPUs (AMD EPYC, Intel Xeon).", "r²SCAN+rVV10 search for a saddle in the DFT code, with the learned potential PET-MAD choosing the steps (214 atoms): 4,539 s on 32 vCPUs (Intel Xeon).", "r²SCAN+rVV10 relaxation, with the learned potential PET-MAD choosing the steps (214 atoms): 1,870 s on 32 vCPUs (Intel Xeon).", "rev-vdW-DF2 single point, with a search for lower electronic states, 10 runs (152 to 214 atoms): 809 to 3,961 s each on 16 vCPUs (AMD EPYC, Intel Xeon).", "optB88-vdW single point, with a search for lower electronic states, 10 runs (152 to 214 atoms): 839 to 1,991 s each on 16 vCPUs (AMD EPYC, Intel Xeon).", "rev-vdW-DF2 single point of a molecule in the DFT code, with a search for lower electronic states (36 atoms): 27 s on 16 vCPUs (AMD EPYC).", "optB88-vdW single point of a molecule in the DFT code, with a search for lower electronic states (36 atoms): 40 s on 16 vCPUs (Intel Xeon).", "rev-vdW-DF2 single point, with a search for lower electronic states, 2 runs (214 atoms): 422 to 1,313 s each on 32 vCPUs (Intel Xeon).", "optB88-vdW single point, with a search for lower electronic states, 2 runs (214 atoms): 388 to 632 s each on 32 vCPUs (AMD EPYC, Intel Xeon)."]}